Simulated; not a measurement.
{"formula": "Si", "space_group": "Fd-3m", "property": "a dopant's or impurity's charge states, levels and formation energy", "of": {"defect": "Ti on Si's site"}, "series": ["Guests on Si's site in Si (Fd-3m)", "Ti on Si's site in different crystals"], "results": {"r²SCAN": {"method": {"name": "r²SCAN supercell at one k-point, searched from several starting structures in PBEsol, with more supplied afterwards, corrected for its size, and set against HSE06's band edges, with the energies of the states that are stable or nearly so from a larger supercell of 128 atoms at four k-points", "program": "VASP 6.6.1 for the supercells and the alignment of the band edges, and our DFT code for the host's permittivities, gap in HSE06 and competing phases, with our own scripts for the search, the relaxations and the size correction", "known_error": "As it's run here, against 45 measured levels of 3d metals on a site (19 in Si or Ge), this method was 0.21 eV off on average, or 17% of the gap (101% at worst), and mostly too high, where guessing mid-gap is 24% off. Any that it didn't find in the gap (8) count as at its edge. That missed our pass mark, since it often mistook the change from one guest to another. As it's run here, 30 levels of 3d metals were 0.19 eV from measured ones on average, or 22% of their mean depth, and mostly too high. Any that it didn't find in the gap (1) count as at its edge. The tests of the method as it's run here weren't blind: the calculation, and our rules for which values count, were refined after results on those cases had been seen, though nothing was fitted to them. With earlier builds and no larger supercell, a blind test passed our mark on 28 levels of Ti to Cu, nearly all in tetrahedral semiconductors, whose depths were 0.18 eV from measured ones on average (21% of the mean depth), though both in gaps of over 3.5 eV were 0.8 eV too high. Formation energies were checked only for 8 interstitial 3d metals in Si, and were 0.43 eV (16%) from measured ones on average, and mostly too low.", "formation_energies": "They are VASP's, all lowered by 0.01 eV, which is our DFT code's difference from it on single points at a charge of 0, each with its own elements. That is because VASP's PAW files here are lighter."}, "values": {"host_band_gap_in_HSE06_eV": 1.14, "stable_charges": [0], "transition_levels": [], "formation_energy_with_fermi_level_at_valence_band_top_eV": {"+2": 3.98, "+1": 4.02, "0": 3.76, "-1": 4.92, "-2": 6.62}, "formation_energy_with_fermi_level_in_mid_gap_eV": 3.76, "growth_for_these_energies": {"favours_the_defect": "most", "chemical_potentials_from_elements_at_0_K_eV": {"Ti": -1.66, "Si": 0.0}, "in_equilibrium_with": ["solid TiSi₂ from the Materials Project"]}}, "bader_charges": {"method": "Bader's partition of r²SCAN's density in our DFT code, on VASP's structures and spins, in units of e. They are usually much smaller than formal charges.", "doubt": "For this defect, or for many in silicon, our DFT code warned of the partition, or left some electrons in basins without a nucleus. So all these charges may be far off.", "by_the_cell's_charge": {"0": {"guest": 1.28, "atom_that_it_replaces": 0.0, "nearest_neighbours": [{"element": "Si", "count": 4, "mean_charge": -0.3, "in_the_perfect_crystal": 0.0}]}}}, "second_code": {"method": "Our DFT code repeated the stable states in r²SCAN as single points on VASP's structures and spins, with its own PAW files and its own energies of the elements. It then searched each for a lower electronic state, with the spin free and the atoms held. The structures, the band edges, any change in a larger supercell and any hydrogen-like estimate are taken from the first calculation, so those aren't checked.", "formation_energy_from_the_elements_in_mid_gap": {"VASP_eV": 2.12, "dft_eV": 2.11, "difference_as_percent": -0.6}, "search_by_charge": {"0": "It found no state more than 0.05 eV lower."}}}, "HSE06": {"method": {"name": "HSE06 supercell at one k-point, with the atoms relaxed from where r²SCAN left them after a search in PBEsol, and from the structures that were supplied afterwards, and corrected for its size, with r²SCAN's changes of energy in a larger supercell of 128 atoms at four k-points", "program": "Our DFT code, after the semilocal runs in VASP 6.6.1, with our own scripts for the search, the relaxations and the size correction", "known_error": "As it's run here, against 45 measured levels of 3d metals on a site (19 in Si or Ge), this method was 0.18 eV off on average, or 16% of the gap (101% at worst), where guessing mid-gap is 24% off. Any that it didn't find in the gap (7) count as at its edge. That missed our pass mark, since it often mistook the change from one guest to another. As it's run here, 30 levels of 3d metals were 0.18 eV from measured ones on average, or 21% of their mean depth. Any that it didn't find in the gap (5) count as at its edge. The tests of the method as it's run here weren't blind: the calculation, and our rules for which values count, were refined after results on those cases had been seen, though nothing was fitted to them."}, "values": {"host_band_gap_eV": 1.14, "stable_charges": [0, -1], "transition_levels": [{"charges": "0/-1", "above_valence_band_eV": 0.97, "below_conduction_band_eV": 0.17}], "capture_of_a_carrier": {"check_of_the_relaxation_energy": {"method": "r²SCAN in VASP, on its own structures, corrected for each cell's size", "in_the_first_supercell_at_one_k_point_eV": 0.03, "in_128_atoms_with_four_k_points_eV": 0.02, "note": "With those four the defect's level is a partly filled band, which can hide a real Jahn–Teller distortion, so that cell's value may itself be too low."}, "charge_before": -1, "captures": "hole", "zero_phonon_line_eV": 0.97, "relaxation_energy_eV": 0.06, "mean_phonon_energy_meV": null, "huang_rhys_factor": null, "classical_barrier_to_nonradiative_capture_eV": null, "emission_peak_if_radiative_eV": 0.91, "emission_width_at_300_K_eV": 0.13}}}, "DD-RSH-CAM": {"method": {"name": "DD-RSH-CAM supercell at one k-point, with the atoms relaxed from where r²SCAN left them after a search in PBEsol, and from the structures that were supplied afterwards, and corrected for its size, with r²SCAN's changes of energy in a larger supercell of 128 atoms at four k-points", "program": "Our DFT code, after the semilocal runs in VASP 6.6.1, with our own scripts for the search, the relaxations and the size correction", "known_error": "As it's run here, against 42 measured levels of 3d metals on a site (19 in Si or Ge), this method was 0.23 eV off on average, or 19% of the gap (89% at worst), where guessing mid-gap is 24% off. Any that it didn't find in the gap (7) count as at its edge. That missed our pass mark, since it often mistook the change from one guest to another. It gave no value for 3 more. As it's run here, 27 levels of 3d metals were 0.44 eV from measured ones on average, or 51% of their mean depth. We count that as a miss. Any that it didn't find in the gap (7) count as at its edge. It gave no value for 3 more, which may be the harder ones. The tests of the method as it's run here weren't blind: the calculation, and our rules for which values count, were refined after results on those cases had been seen, though nothing was fitted to them."}, "values": {"host_band_gap_eV": 1.09, "stable_charges": [0, -1], "transition_levels": [{"charges": "0/-1", "above_valence_band_eV": 0.88, "below_conduction_band_eV": 0.2}], "capture_of_a_carrier": {"check_of_the_relaxation_energy": {"method": "r²SCAN in VASP, on its own structures, corrected for each cell's size", "in_the_first_supercell_at_one_k_point_eV": 0.03, "in_128_atoms_with_four_k_points_eV": 0.02, "note": "With those four the defect's level is a partly filled band, which can hide a real Jahn–Teller distortion, so that cell's value may itself be too low."}, "charge_before": -1, "captures": "hole", "zero_phonon_line_eV": 0.88, "relaxation_energy_eV": 0.05, "mean_phonon_energy_meV": null, "huang_rhys_factor": null, "classical_barrier_to_nonradiative_capture_eV": null, "emission_peak_if_radiative_eV": 0.83, "emission_width_at_300_K_eV": 0.12}}}}, "formation_energy_from_the_elements_in_mid_gap": {"about": "The guest comes from its element at 0 K, and any atom that it replaces returns to its own, so no compound limits their chemical potentials. The Fermi level is in the middle of HSE06's gap, and each method has its own lowest charge there. The elements have r²SCAN's structures and magnetic orders in each method, but for weak moments and moves worth under 0.05 eV, and any change that r²SCAN found in a larger supercell is added in each. Unless it's noted otherwise, the r²SCAN and rev-vdW-DF2 values are VASP's, shifted by our DFT code's difference from it on single points in r²SCAN. The HSE06 value comes from the same code and supercells as its levels, with no dispersion forces. The rev-vdW-DF2 value comes from single points in VASP on r²SCAN's structures and spins, at each charge within 0.5 eV of the lowest in r²SCAN. HSE06's and rev-vdW-DF2's formation energies haven't been checked against measurements. HSE06's value rests on elemental Ti, and a hybrid is poorly suited to a metal with partly filled d bands.", "r²SCAN": {"program": "VASP, shifted towards our DFT code", "charge": 0, "energy_eV": 2.11}, "HSE06": {"program": "our DFT code", "charge": 0, "energy_eV": 2.14, "by_charge_with_fermi_level_at_valence_band_top_eV": {"0": 2.14, "−1": 3.11}}, "rev-vdW-DF2": {"program": "VASP, shifted towards our DFT code", "charge": 0, "energy_eV": 2.23}, "agreement": {"on_the_sign": "they agree", "spread_eV": 0.12, "spread_as_percent_of_the_mean_size": 6}}, "explaining_quantities": {"about": "These are for the first supercell, and the charges that came out stable, except those whose energy is only an estimate. Each functional relaxes from the last one's structure, and stops once it's predicted to gain under 8 meV more (16 in r²SCAN, after its first step), so distances may be a few hundredths of an Å off its own minimum, or still the last one's. One k-point can split bonds that should be equal, by as much as 6% for a soft centre in a narrow gap, and so a splitting of that size doesn't show a real distortion. A guest's move off its site may be false too. Orbitals are Kohn–Sham ones at the supercell's one k-point, which misses the band edges, and count from that functional's own valence-band top with no correction for the cell's charge, so they aren't transition levels. The nearest atoms needn't all be bonded.", "host_band_edges_on_r²SCAN's_structure_with_the_mean_potentials_aligned": {"r²SCAN": {"valence_band_top_eV": 0.0, "conduction_band_bottom_eV": 0.79}, "HSE06": {"valence_band_top_eV": -0.26, "conduction_band_bottom_eV": 0.88}}, "host_static_permittivity_in_r²SCAN_principal_values": [11.7, 11.7, 11.7], "r²SCAN": {"moments_and_shares": "within VASP's atomic spheres", "nearest_atoms_of_the_replaced_atom_Å": {"Si": [2.35, 2.35, 2.36, 2.36]}, "by_charge": {"0": {"nearest_atoms_Å": {"Si": [2.46, 2.46, 2.49, 2.54]}, "largest_move_of_a_host_atom_Å": 0.23, "the_cell's_moment_μB": 0, "highest_filled_orbital": {"eV": -0.16, "percent_on_the_guest": 30}, "lowest_empty_orbital": {"eV": 0.95, "percent_on_the_guest": 84}}}}, "HSE06": {"moments_and_shares": "Hirshfeld's and Voronoi's, in our DFT code", "nearest_atoms_of_the_replaced_atom_Å": {"Si": [2.35, 2.35, 2.36, 2.36]}, "by_charge": {"0": {"nearest_atoms_Å": {"Si": [2.46, 2.46, 2.49, 2.52]}, "largest_move_of_a_host_atom_Å": 0.22, "the_cell's_moment_μB": 0, "highest_filled_orbital": {"eV": -0.26, "percent_on_the_guest": 13}, "lowest_empty_orbital": {"eV": 1.52, "percent_on_the_guest": 22}}, "-1": {"nearest_atoms_Å": {"Si": [2.44, 2.44, 2.5, 2.51]}, "guest_off_its_site_Å": 0.2, "largest_move_of_a_host_atom_Å": 0.2, "the_cell's_moment_μB": 1, "moment_on_the_guest_μB": 0.85, "highest_filled_orbital": {"eV": 0.18, "percent_on_the_guest": 68}, "lowest_empty_orbital": {"eV": 1.59, "percent_on_the_guest": 6}}}}, "DD-RSH-CAM": {"moments_and_shares": "Hirshfeld's and Voronoi's, in our DFT code", "nearest_atoms_of_the_replaced_atom_Å": {"Si": [2.35, 2.35, 2.36, 2.36]}, "by_charge": {"0": {"nearest_atoms_Å": {"Si": [2.45, 2.45, 2.49, 2.52]}, "largest_move_of_a_host_atom_Å": 0.21, "the_cell's_moment_μB": 0, "highest_filled_orbital": {"eV": -0.25, "percent_on_the_guest": 12}, "lowest_empty_orbital": {"eV": 1.48, "percent_on_the_guest": 12}}, "-1": {"nearest_atoms_Å": {"Si": [2.45, 2.46, 2.5, 2.52]}, "guest_off_its_site_Å": 0.22, "largest_move_of_a_host_atom_Å": 0.22, "the_cell's_moment_μB": 1, "moment_on_the_guest_μB": 0.92, "highest_filled_orbital": {"eV": 0.1, "percent_on_the_guest": 18}, "lowest_empty_orbital": {"eV": 1.54, "percent_on_the_guest": 4}}}}}, "structure": {"host": {"relaxed_in": "r²SCAN", "relaxed_by": "our DFT code", "origin_choice": 2, "cell": {"a": 5.444}, "sites": [["Si", "8a", 0.125, 0.125, 0.125]], "starting_structure": "a measured one from the Crystallography Open Database"}, "defect_in_r²SCAN": {"supercell_vectors_Å": [[8.167, -8.167, 0.0], [8.167, 0.0, 8.167], [0.0, -8.167, 8.167]], "the_16_nearest_atoms_from_the_guest_by_charge_Å": {"0": [["Si", 1.57, -1.41, 1.27], ["Si", -1.41, 1.57, 1.27], ["Si", -1.31, -1.32, -1.66], ["Si", 1.39, 1.4, -1.6], ["Si", 0.06, -2.69, 2.54], ["Si", -2.69, 0.06, 2.54], ["Si", -2.66, -2.66, -0.24], ["Si", 2.83, 0.08, 2.55], ["Si", 0.08, 2.83, 2.55], ["Si", 2.81, -2.68, -0.23], ["Si", -2.68, 2.81, -0.23], ["Si", 2.77, 2.77, -0.23], ["Si", -2.66, 0.08, -2.95], ["Si", 0.08, -2.66, -2.95], ["Si", 2.77, 0.06, -2.93], ["Si", 0.05, 2.77, -2.93]]}}}, "notes": {"on all the methods": ["Charges from +2 to −4 were calculated, in a supercell of 54 atoms whose images lie 11.5 Å apart. There, at one mean-value k-point, away from Γ, VASP relaxed 87 defect structures with PBEsol, and then, with r²SCAN, the best at each charge that the defect held. A relaxation stops, often at its first step in the second functional, once it is predicted to gain under 4 meV more in the first or 8 meV in the second (16 after its first step), and that gain is counted. One that runs out of steps may have up to 50 meV left. The size correction (after Kumagai and Oba) uses a static permittivity of 11.7. Of the structures in PBEsol, 36 began from random distortions, at charges of +1, 0 and −1. Where PBEsol left other forms near the best there, the lowest few were relaxed in r²SCAN too. Next, six in PBEsol began from the best structure of a nearby charge. Of the forms from PBEsol, the best with the guest on its site was also relaxed in r²SCAN, however high it lay, at −1, −2 and −4. That stage lowered the first supercell's own state by 0.05 eV at 0, 0.39 eV at −1 and 0.18 eV at −2. Since the first supercell's size can decide between close structures, two more of them, at charges of 0 and −1, were relaxed in r²SCAN in a larger one too. No clearly lower state came of that. After all that, one more structure was supplied, since other runs of ours suggested a lower state or a further stable charge. At +2 there was one from a separate search of ours for the same defect, in r²SCAN and HSE06, whose moves of the atoms were copied from a wider supercell. That one was relaxed in r²SCAN in the first supercell and, if it was sound there, in the larger one, which decides. That lowered r²SCAN's own state by 0.46 eV at +2. No such find was supplied at other charges, whose changes in the larger supercell stay as they were.", "Only the nearest neighbours are listed, so longer bonds may be left out.", "Every value leaves out spin–orbit coupling, which in r²SCAN narrows the host's gap by 0.02 eV (2%).", "The host was relaxed with its symmetry kept. On a coarser k-mesh that both codes took, VASP's gap with the supercell's PAW files differs from our DFT code's in HSE06 by +0.010 eV (+0.9%), and in DD-RSH-CAM by +0.034 eV (+3.1%).", "DD-RSH-CAM's share of exact exchange comes from the electronic permittivity in r²SCAN, and wasn't made self-consistent. Fitted to the screening in the random-phase approximation on r²SCAN's bands, its inverse range is 1.23 Å⁻¹.", "The search can still miss a lower structure. In 91 settled defects of a random sample, twelve further random starting structures at each charge that they held lowered the least energy at some Fermi level by over 0.1 eV in 11, in r²SCAN's first supercell. The median of those falls was 0.4 eV (17% of the gap), and the largest 1.9 eV. Counting unstable charges too, 27 of 424 states fell by over 0.1 eV. This record's values include no such further random structures.", "At a charge of 0, −1 and −2, the search's last stage replaced its earlier state, for a gain of under 0.5 eV. That earlier state could still be the lower in a larger supercell or a hybrid.", "To scale any error here, 0.1 eV is 8.8% of this crystal's gap in HSE06. The tests and other runs of ours that the methods' notes cite mostly used earlier builds of the programs."], "on r²SCAN": ["Aligned by the mean electrostatic potential, HSE06's valence-band top lies 0.26 eV below r²SCAN's, and its conduction-band bottom 0.09 eV above r²SCAN's, whose gap is 0.79 eV with the supercell's settings. Unless it is said below, a deep level stays put while those edges move, so its depth changes by that edge's shift.", "With r²SCAN, VASP also relaxed the states that are stable or nearly so in a larger supercell, of 128 atoms whose images lie 15.4 Å apart, and corrected them likewise. That changed their energies by −0.15 eV at +2, +0.18 eV at +1, +0.07 eV at 0 and −0.02 eV at −1. In that cell they and the perfect crystal were last relaxed with four k-points in place of one, which by itself changed their energies by up to 0.10 eV, except that a state with a trapped or a widely spread carrier kept one, and takes that change from a state without it. The results include those changes, while the structures are the first cell's. Any other charge takes the change of the nearest one that was repeated. Counting from the valence-band top, the first cell alone gave no level in the gap.", "The defect is neutral at every Fermi level, with no level in the gap. No positive state was found to be stable in the gap (though the crossing (+2/0) lies only 0.11 eV inside the valence band). No negative state was found to be stable in the gap (though the crossing (0/−1) lies only 0.01 eV inside the conduction band).", "At a charge of 0, it has 4 Si at 2.46 to 2.54 Å, where Si had 4 Si at 2.36 Å.", "At a charge of +2 it or the atoms near it can rearrange, but the best such structure that was found misses being stable by 0.22 eV where it comes nearest: it has 7 Si at 2.50 to 3.01 Å, where Si had 4 Si at 2.36 Å (of which 1 Si is now 4.50 Å away), and lies 1.9 Å off the site.", "Where Ti has a partly filled d or f shell, its levels are less sure, since r²SCAN misplaces such a shell.", "With the Fermi level at the valence-band top, the formation energy is 8.70 eV at a charge of −3 and 10.95 eV at −4. By these runs those charges are never stable, and in a larger cell the defect may not keep them.", "At a charge of +1, where it isn't stable, the last carriers may be the band's own, which only so small a cell holds near the defect.", "The chemical potentials rest on energies at 0 K in r²SCAN, by our DFT code, of the elements, the host and any competing phases, each relaxed within its symmetry and searched for lower magnetic states in small cells. Those phases were picked from lists of known and predicted crystals by earlier calculations and learned potentials' estimates, so one may have been missed. Unmeasured cells that seem to be only the host with a little of the guest weren't counted."], "on HSE06": ["Our DFT code then relaxed the perfect cell and eight of the defect's structures in HSE06, on the same lattice. The perfect cell's atoms hardly moved. The valence-band top is the perfect cell's highest level, moved by HSE06's step from its k-point to the true top, and the gap of 1.1 eV is HSE06's by our DFT code.", "At each structure's end our DFT code searched for a lower electronic state, with the net spin free. The atoms were held in that search, so it can miss a state that is lower only once they have moved. For the states that count it found none more than 0.03 eV lower.", "Last, this hybrid relaxed the defect straight from each supplied structure. At +2 that gave the state that counts, whose gain on relaxing is from there.", "With r²SCAN, VASP also relaxed the states that are stable or nearly so in a larger supercell, of 128 atoms whose images lie 15.4 Å apart, and corrected them likewise. That changed their energies by −0.15 eV at +2, +0.18 eV at +1, +0.07 eV at 0 and −0.02 eV at −1. In that cell they and the perfect crystal were last relaxed with four k-points in place of one, which by itself changed their energies by up to 0.10 eV, except that a state with a trapped or a widely spread carrier kept one, and takes that change from a state without it. HSE06 wasn't run in that cell, and its energies at those charges are given the same changes. Any other charge takes the change of the nearest one that was repeated.", "As the Fermi level rises through the gap, the defect's charge goes from 0 to −1. (0/−1) lies 0.97 eV above the valence-band top and 0.17 eV below the conduction-band bottom. No positive state was found to be stable in the gap (though the crossing (+1/0) lies only 0.15 eV inside the valence band).", "Counting from the valence-band top, the study from r²SCAN's energies, in the same gap, has no level in the gap.", "At a charge of 0, it has 4 Si at 2.46 to 2.52 Å, where Si had 4 Si at 2.36 Å. At a charge of −1, with one unpaired electron and 83% of the atoms' spin on one Ti, it has 4 Si at 2.44 to 2.51 Å, where Si had 4 Si at 2.36 Å.", "At a charge of +2 it can rearrange, but the best such structure that was found misses being stable by 0.36 eV where it comes nearest: it has 7 Si at 2.49 to 3.02 Å, where Si had 4 Si at 2.36 Å (of which 1 Si is now 4.53 Å away), and lies 1.8 Å off the site.", "The defect's own relaxation in HSE06 gained 0.08 eV at +2, 0.05 eV at +1, 0.00 eV at 0, 0.03 eV at −1, 0.01 eV at −2, 0.01 eV at −3 and 0.01 eV at −4.", "At a charge of −1 the defect can capture a hole from the valence-band top, which frees 0.97 eV. The atoms then move, by 0.6 amu^½ Å in mass-weighted distance, and give 0.06 eV to phonons, so the emission peaks at 0.91 eV. They relax too little within the cell for the phonons' energy to be told from noise, but by a classical estimate the band is 0.13 eV wide at half its height at 300 K. As it came, that energy is 47 meV, for a Huang–Rhys factor of 1.3, which is only for information. The two states' parabolas cross 3.4 eV up, which is the classical barrier to capture without light. Any error in HSE06's gap passes into these energies. This isn't the light of a transition within Ti's own d or f shells, which wasn't calculated. With so little relaxation the barrier can't be told from noise either. This hybrid's light, as it's calculated here, wasn't checked against measurement.", "Where Ti has a partly filled d or f shell, its levels are less sure, since its starting structures and spins come mostly from semilocal functionals, and a hybrid too can misplace such a shell."], "on DD-RSH-CAM": ["Our DFT code then relaxed the perfect cell and eight of the defect's structures in DD-RSH-CAM, on the same lattice. The perfect cell's atoms hardly moved. The valence-band top is the perfect cell's highest level, moved by DD-RSH-CAM's step from its k-point to the true top, and the gap of 1.1 eV is DD-RSH-CAM's by our DFT code. DD-RSH-CAM's share of exact exchange falls from 100% at short range to 8% at long range, which is the inverse of the crystal's electronic permittivity, and is half way between at 0.4 Å.", "At each structure's end our DFT code searched for a lower electronic state, with the net spin free. The atoms were held in that search, so it can miss a state that is lower only once they have moved. For the states that count it found none more than 0.03 eV lower.", "Last, this hybrid relaxed the defect straight from each supplied structure. At +2 that gave the state that counts, whose gain on relaxing is from there.", "With r²SCAN, VASP also relaxed the states that are stable or nearly so in a larger supercell, of 128 atoms whose images lie 15.4 Å apart, and corrected them likewise. That changed their energies by −0.15 eV at +2, +0.18 eV at +1, +0.07 eV at 0 and −0.02 eV at −1. In that cell they and the perfect crystal were last relaxed with four k-points in place of one, which by itself changed their energies by up to 0.10 eV, except that a state with a trapped or a widely spread carrier kept one, and takes that change from a state without it. DD-RSH-CAM wasn't run in that cell, and its energies at those charges are given the same changes. Any other charge takes the change of the nearest one that was repeated.", "As the Fermi level rises through the gap, the defect's charge goes from 0 to −1. (0/−1) lies 0.88 eV above the valence-band top and 0.20 eV below the conduction-band bottom. No positive state was found to be stable in the gap (though the crossing (+1/0) lies only 0.07 eV inside the valence band).", "Counting from the valence-band top, the study from r²SCAN's energies, in HSE06's gap of 1.1 eV, has no level in the gap.", "At a charge of 0, it has 4 Si at 2.45 to 2.52 Å, where Si had 4 Si at 2.36 Å. At a charge of −1, with one unpaired electron and 89% of the atoms' spin on one Ti, it has 4 Si at 2.45 to 2.52 Å, where Si had 4 Si at 2.36 Å.", "At a charge of +2 it can rearrange, but the best such structure that was found misses being stable by 0.31 eV where it comes nearest: it has 7 Si at 2.49 to 3.00 Å, where Si had 4 Si at 2.36 Å (of which 1 Si is now 4.52 Å away), and lies 1.8 Å off the site.", "In DD-RSH-CAM some of the charge is in a band at a charge of −2, so that state is left out.", "The defect's own relaxation in DD-RSH-CAM gained 0.08 eV at +2, 0.05 eV at +1, 0.01 eV at 0, 0.02 eV at −1, 0.02 eV at −3 and 0.02 eV at −4.", "At a charge of −1 the defect can capture a hole from the valence-band top, which frees 0.88 eV. The atoms then move, by 0.6 amu^½ Å in mass-weighted distance, and give 0.05 eV to phonons, so the emission peaks at 0.83 eV. They relax too little within the cell for the phonons' energy to be told from noise, but by a classical estimate the band is 0.12 eV wide at half its height at 300 K. As it came, that energy is 48 meV, for a Huang–Rhys factor of 1.1, which is only for information. The two states' parabolas cross 3.1 eV up, which is the classical barrier to capture without light. Any error in DD-RSH-CAM's gap passes into these energies. This isn't the light of a transition within Ti's own d or f shells, which wasn't calculated. With so little relaxation the barrier can't be told from noise either. This hybrid's light, as it's calculated here, wasn't checked against measurement.", "Where Ti has a partly filled d or f shell, its levels are less sure, since its starting structures and spins come mostly from semilocal functionals, and a hybrid too can misplace such a shell."]}, "run_times": ["HSE06 single point, with a search for lower states, in our DFT code (54 atoms): 12 s on one H100.", "HSE06 relaxation, with a search for lower states, in our DFT code, 2 runs (54 atoms): 10 to 20 s each on one H100.", "HSE06 band edges of the host in our DFT code (2 atoms): 4 s on 16 vCPUs (AMD EPYC).", "HSE06 relaxation, with a search for lower states, in our DFT code, 7 runs (54 atoms): 209 to 749 s each on 8 vCPUs (AMD EPYC, Intel Xeon).", "DD-RSH-CAM single point, with a search for lower states, in our DFT code (54 atoms): 18 s on one H100.", "DD-RSH-CAM relaxation, with a search for lower states, in our DFT code, 2 runs (54 atoms): 13 to 25 s each on one H100.", "DD-RSH-CAM band edges of the host in our DFT code (2 atoms): 4 s on 16 vCPUs (AMD EPYC).", "DD-RSH-CAM relaxation, with a search for lower states, in our DFT code, 7 runs (54 atoms): 447 to 793 s each on 8 vCPUs (AMD EPYC, Intel Xeon).", "HSE06 single point, with a search for lower states, in our DFT code (54 atoms): 63 s on 8 vCPUs (Intel Xeon).", "DD-RSH-CAM single point, with a search for lower states, in our DFT code (54 atoms): 181 s on 8 vCPUs (Intel Xeon).", "HSE06 single point of a reference in our DFT code, 2 runs (2 atoms): 7 to 21 s each on 8 vCPUs (AMD EPYC).", "r²SCAN single point, with a search for lower states, in our DFT code, 2 runs (54 atoms): 40 to 55 s each on 8 vCPUs (AMD EPYC, Intel Xeon).", "r²SCAN single point of a reference in our DFT code, 2 runs (2 atoms): 2 to 5 s each on 8 vCPUs (AMD EPYC)."]}